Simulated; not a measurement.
{"formula": "Ga2GeTe4", "space_group": "I-4", "property": "piezoelectric response", "method": {"name": "r²SCAN+rVV10, from the Berry phases and stresses of strained cells, the Born charges and the vibrations at Γ, at 0 K, with the response to a field in r²SCAN", "program": "dft", "known_error": "In our tests of r²SCAN on three crystals like wurtzite, d₃₃ was 2 to 20% from the measured one, and a soft crystal's coefficients, or those whose electrons' and atoms' parts largely cancel, can be much further off."}, "notes": ["The coefficients are the independent ones of one domain, in Voigt's notation, with x along a and y in the plane of a and b. e is for a held strain, and d for a free crystal. Both change sign in the inverted crystal.", "The values leave out spin–orbit coupling."], "caution": "The crystal's structure or ground state is in some doubt; see the notes after the results.", "values": {"largest_longitudinal_e_C_per_m2": null, "largest_longitudinal_d_pC_per_N": null, "largest_shear_d_pC_per_N": null, "size_of_hydrostatic_d_pC_per_N": null, "largest_longitudinal_g_mV_m_per_N": null, "largest_thickness_coupling_k2_percent": null, "largest_shear_thickness_coupling_k2_percent": null, "largest_clamped_film_e31f_C_per_m2": null, "largest_harvesting_figure_GPa": null, "e_C_per_m2": null, "d_pC_per_N": null}, "structure": {"cell": {"a": 6.429, "c": 11.164}, "sites": [["Ga", "2a", 0, 0, 0], ["Ga", "2c", 0, 0.5, 0.25], ["Ge", "2b", 0, 0, 0.5], ["Te", "8g", 0.2245, 0.2378, 0.8591]], "relaxed_in": "r²SCAN+rVV10", "starting_structure": "a calculated one from the Open Quantum Materials Database"}, "ground_state": {"method": "r²SCAN+rVV10", "program": "dft", "energy_above_hull_meV_per_atom": 109, "magnetic_order": "none"}, "notes_on_the_results": {"notes": ["No reliable coefficients were found. With the atoms free, the lowest eigenvalue of the elastic constants, which counts a shear's constant twice, is −32.0 GPa, so in this method the structure is mechanically unstable. The lowest eigenvalue belongs to the strain ε₆, with x along a and y in the plane of a and b. What the strained cells gave in r²SCAN+rVV10 follows. Those numbers are for a cell that is held in this shape, and don't count as results. Elastic constants, with the atoms free and no field: C₁₁ = 41.8, C₁₂ = 18.5, C₁₃ = 26.1, C₃₃ = 28.4, C₄₄ = −0.4, C₆₆ = −15.9 and C₁₆ = 1.6 GPa. Piezoelectric stress coefficients, with x along a and y in the plane of a and b: e₁₄ = 0.85, e₁₅ = −0.29, e₃₁ = −0.08 and e₃₆ = 0.32 C/m².", "The remaining notes are on the crystal's structure and ground state.", "In r²SCAN+rVV10, a gap as narrow as this crystal's is often half the real one, or less."]}, "run_times": {"this_property": ["r²SCAN+rVV10 finite-difference Γ-point phonons with their ground state (7 atoms, 5×5×5 k-mesh): 92 s on 16 vCPUs (Intel Xeon).", "r²SCAN DFPT permittivity and Born charges with their ground state (7 atoms, 5×5×5 k-mesh, further k-points of its own for the field's response): 47 s on 16 vCPUs (Intel Xeon).", "r²SCAN+rVV10 single point with Berry-phase polarisation, 5 runs (7 atoms, 5×5×5 k-mesh): 23 to 68 s each on 4 vCPUs (Intel Xeon), summing to 4.0 min.", "Together these used 53 vCPU-minutes."]}}